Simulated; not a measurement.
{"material": "amorphous Ge₂₄Se₇₆", "nominal_atomic_percent": {"Ge": 24.0, "Se": 76.0}, "how_its_cells_were_made": "A learned potential (a NEP) cooled 6 melts of about 100 atoms (starting temperature 1200 K) at 0.7 K/ps, under 0.3 GPa, and another, PET-MAD, annealed them. VASP, in r²SCAN+rVV10 without spin, then relaxed each glass's atoms and volume at 0 K. The melts were cooled under a load, which was chosen to bring six trial glasses near their measured densities. So fast a quench leaves more disorder than a real glass has, and the composition may really crystallise or unmix.", "cell": "Number 4 of 6. One cell's values scatter about the glass's.", "atoms_in_the_cell": {"Ge": 24, "Se": 76}, "structure": {"method": "A learned potential's quench, last relaxed in r²SCAN+rVV10 by our DFT code.", "cubic_cell_side_angstrom": 14.721, "positions_angstrom": {"Ge": [[4.7, 14.34, 4.33], [9.23, 8.92, 5.01], [6.59, 2.43, 2.89], [3.08, 1.79, 1.86], [11.37, 10.08, 0.71], [9.43, 9.42, 8.51], [7.33, 9.08, 11.28], [0.31, 6.84, 10.77], [10.9, 6.94, 2.34], [13.83, 4.38, 12.18], [1.44, 9.14, 8.49], [9.07, 6.11, 7.25], [12.67, 3.92, 0.8], [13.01, 12.94, 14.03], [5.73, 3.29, 14.32], [4.64, 14.25, 11.25], [7.9, 9.07, 1.69], [11.98, 1.52, 13.03], [9.08, 2.91, 5.56], [1.46, 8.31, 5.18], [4.69, 14.03, 7.8], [9.85, 1.09, 8.67], [12.76, 0.68, 6.79], [2.55, 9.29, 2.11]], "Se": [[7.06, 6.55, 13.84], [6.0, 7.19, 11.78], [4.51, 10.6, 1.86], [11.93, 4.98, 13.52], [0.76, 2.16, 2.22], [4.95, 12.06, 4.94], [12.32, 1.57, 4.63], [3.2, 2.7, 10.19], [7.65, 7.36, 5.8], [5.3, 5.56, 0.29], [5.59, 6.16, 8.2], [12.15, 7.85, 0.58], [0.34, 4.17, 1.0], [10.71, 7.44, 8.29], [7.61, 5.39, 9.01], [6.27, 3.34, 12.01], [2.92, 4.48, 6.1], [2.33, 7.25, 9.65], [9.03, 1.1, 10.92], [4.15, 4.31, 11.59], [6.88, 0.19, 3.57], [11.89, 1.68, 0.7], [10.32, 10.54, 10.41], [4.77, 4.01, 7.41], [13.57, 8.71, 10.54], [14.2, 2.06, 12.31], [3.93, 0.87, 6.18], [9.77, 10.65, 6.53], [11.58, 4.71, 2.76], [6.37, 10.81, 12.59], [3.75, 1.91, 14.34], [7.09, 9.36, 8.94], [12.14, 13.21, 7.39], [2.75, 12.99, 8.75], [3.66, 8.19, 6.1], [3.14, 7.01, 2.65], [2.6, 0.8, 11.45], [4.02, 12.04, 10.53], [0.98, 2.11, 8.23], [10.04, 1.15, 4.28], [0.3, 13.53, 12.91], [3.03, 14.27, 2.66], [12.39, 11.19, 2.54], [9.66, 8.7, 11.69], [2.11, 12.71, 14.15], [11.39, 8.27, 4.24], [12.52, 13.37, 1.61], [0.92, 5.76, 12.82], [0.33, 10.48, 10.11], [7.62, 2.48, 0.74], [2.44, 10.52, 13.4], [5.7, 8.86, 0.73], [9.83, 13.64, 7.68], [4.38, 3.26, 3.17], [3.25, 10.17, 7.36], [14.55, 8.4, 6.89], [7.85, 10.3, 3.69], [6.25, 12.55, 6.84], [13.41, 5.24, 10.02], [12.0, 2.06, 8.59], [5.92, 0.43, 9.46], [10.6, 4.64, 6.16], [1.16, 9.27, 0.15], [10.26, 2.83, 11.98], [0.38, 0.68, 6.46], [7.64, 12.77, 12.05], [1.07, 6.52, 3.67], [7.5, 4.11, 4.27], [11.46, 14.0, 12.56], [1.28, 10.27, 3.85], [1.0, 4.33, 7.48], [8.02, 2.08, 7.49], [9.09, 10.39, 0.13], [6.1, 14.17, 13.13], [12.53, 10.71, 13.47], [8.56, 6.8, 1.99]]}}, "density": {"method": "The volume that VASP's r²SCAN+rVV10 gave after the learned potential's quench.", "known_error": "It was about 4% under the measured density in 32 chalcogenide glasses and films.", "g_per_cm3": 4.03}, "thermal_conductivity": {"method": "Calculated by the harmonic theory of Allen and Feldman, in r²SCAN+rVV10 without spin, by our plane-wave PAW DFT code. That relaxed the cell's atoms again at its volume, to 0.003 eV/Å, and found its force constants by perturbation theory, at 300 eV and Γ. They were interpolated to 4×4×4 wavevectors, with the long-ranged forces of the Born charges. A mode's diffusivity sums its couplings to the others by the heat flux, and we gave that sum's delta function a Gaussian's standard deviation of 0.39 meV, which is four spacings of the lower half of the modes. The modes have Bose–Einstein statistics, and the structure is frozen at every temperature. Anharmonicity, the long free paths of sound waves, any electrons' heat and a film's interfaces are left out.", "known_error": "It usually reads low, and it failed its check on changes. For about 35 chalcogenide glasses and films at room temperature, it gave a median of about 0.75 of the measured value, and 0.6 to 1.15 for eight in ten. Most bulk selenides read about 0.7, as did Ge₂Sb₂Te₅, the best-measured film, while one laboratory's films and two Te-rich glasses mostly read high. It followed the changes among bulk Ge–Ga–Se glasses, but among like tellurides it did worse than assuming none. Other temperatures are unchecked, and many such glasses soften or crystallise below 600 K.", "at_300_k_w_per_m_k": 0.134, "along_x_y_and_z_at_300_k_w_per_m_k": [0.108, 0.126, 0.168], "by_temperature_w_per_m_k": {"100 K": 0.119, "150 K": 0.127, "200 K": 0.131, "250 K": 0.133, "300 K": 0.134, "400 K": 0.135, "500 K": 0.136, "600 K": 0.136}}, "dielectric_response": {"method": "Perturbation theory in r²SCAN+rVV10 by our DFT code, on one shifted k-point, with the ions' part from the harmonic modes at Γ. One soft mode can dominate that part in a cell.", "known_error": "These weren't checked against measurements, and defect levels in a quenched cell's gap can inflate them. In 99 chalcogenide cells the electronic constant was a median 6% above that of a method in VASP, and the static one 9%.", "electronic_dielectric_constant": 5.91, "static_dielectric_constant": 7.51, "mean_born_charges_e": {"Ge": 2.35, "Se": -0.74}}, "run_times": ["r²SCAN+rVV10 relaxation, perturbation theory with a field and Allen–Feldman sums in our DFT code (100 atoms): 1,100 s on 16 vCPUs (AMD EPYC)."]}